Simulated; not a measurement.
{"formula": "CaAl4", "space_group": "I4/mmm", "property": "optical response and colour of a metal", "method": {"name": "r²SCAN", "program": "dft", "known_error": "In our tests on 21 metals, its reflectance near 633 nm missed the measured one by 4 percentage points in the median, but by 19 to 28 in copper, TiN and AuAl₂, and in an earlier test by 38 in VN."}, "notes": ["The spectrum is that of independent particles, without local fields or spin–orbit coupling. The free electrons' damping isn't calculated, but taken as 0.1 eV. The transitions between bands are smeared by 0.1 eV, and their lifetimes, which would smooth peaks and dips, are left out.", "A reflectance is a flat surface's at normal incidence, and the colour is that of its mirror reflection in daylight. They and ε are means over polarisations. The film is free-standing and has that mean ε, and the sunlight is AM1.5G. The sphere is far smaller than the wavelength, and a value for a range is a mean over photon energy.", "The lowest plasmon is taken as the first energy at which ε₁ rises through zero with an ε₂ under 2, or under 5 if that zero is sharp. The strongest peak of energy loss can lie far higher. Over 8 eV ε₁ often grazes zero, so the plasmon can be many eV wide, and another zero could have counted. Its energy hasn't been tested against measurement."], "values": {"unscreened_plasma_energy_of_free_electrons_eV": 4.62, "least_unscreened_plasma_energy_over_polarisations_eV": 2.94, "polarisation_of_plasmon_and_onset": "across c", "lowest_plasmon_eV": 13.48, "interband_onset_eV": null, "reflectance_percent": {"450 nm": 69, "550 nm": 59, "633 nm": 60, "650 nm": 59}, "permittivity_at_633_nm": {"ε1": 6.2, "ε2": 35}, "interband_ε2": {"0.5 eV": 25, "0.75 eV": 15, "1 eV": 19, "1.25 eV": 24, "1.5 eV": 23, "2 eV": 34, "3 eV": 22, "5 eV": 3.7}, "colour_CIELAB": {"L*": 82, "a*": 2, "b*": -7, "C*": 7}, "sunlight_absorbed_by_an_opaque_piece_percent": 38, "daylight_through_a_10_nm_film_percent": 12, "width_of_hyperbolic_range_eV": 0.16, "absorption_of_a_small_sphere_in_water_um2_per_um3": {"400 to 700 nm": 7.6, "700 to 1350 nm": 4.5}, "mean_interband_ε2_from_800_to_2500_nm": 20}, "structure": {"cell": {"a": 4.342, "c": 11.162}, "sites": [["Ca", "2a", 0, 0, 0], ["Al", "4d", 0, 0.5, 0.25], ["Al", "4e", 0, 0, 0.386]], "relaxed_in": "r²SCAN", "starting_structure": "a calculated one from the Materials Project"}, "ground_state": {"method": "r²SCAN", "program": "dft", "energy_above_hull_meV_per_atom": 1, "magnetic_order": "none"}, "notes_on_the_results": {"notes": ["The free electrons' plasma energy is 4.62 eV (5.3 across c and 2.9 along c). The plasmon is given for light polarised across c, where the crystal conducts best. That polarisation's ε₁ first rises through zero at 1.46 eV, but with an ε₂ of 21 that is too damped to count as a plasmon. The lowest zero that is sharp, or has little loss, is the plasmon at 13.48 eV.", "Up to 8 eV, the mean ε₂ of the transitions between bands has a local peak of 36 at 2.4 eV. For light polarised across c, the ε₂ of the transitions between bands is already over 1 at 0.3 eV, the lowest energy that is looked at, so no onset is given. A clear window, in which it stays under 1 just above the plasmon, is looked for only where the plasmon lies under 5 eV.", "At 633 nm, depending on the polarisation, it reflects 58% across c and 63% along c, a contrast of 5 points.", "Between 0.5 and 5 eV, a small sphere of it in water absorbs with its most prominent peak at 1.52 eV, where its cross-section for each volume is 6.0 μm² per μm³ and ε is 2.1 + 20i for the polarisation that absorbs most. By 5 eV that cross-section has risen further, to 80. The sphere's plasmon needs ε₁ near −3.5 and a small ε₂.", "From 0.64 eV to 0.80 eV the crystal is hyperbolic: ε₁ is negative for one polarisation and positive for another, and in both larger in size than ε₂. The loss matters least at 0.69 eV, where ε is −47 + 28i across c and 13 + 7.4i along c. Its lower end is set by the positive ε₁, where ε is 7.5 + 8.1i along c. Its upper end is set by the negative ε₁, where ε is −25 + 27i across c."]}, "run_times": {"this_property": ["r²SCAN single point with independent-particle optics (5 atoms, 576 k-points, 36 empty bands): 90 s on 4 vCPUs (AMD EPYC)."]}}